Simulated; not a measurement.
{"formula": "NH4CaCl3", "space_group": "Pmc2_1", "property": "relaxed structure and formation energy", "method": {"name": "r²SCAN", "program": "dft", "known_error": "On oxides and halides in our tests, it missed measured formation enthalpies by 0.07 eV per atom and volumes by 1% on average. Its competing phases and elements may have used any of our builds. Put on one zero, their energies agreed within 0.13 meV per atom in nine of ten, but about one magnetic run in fifty ended in another state."}, "notes": ["A learned potential took the relaxation's first steps, and DFT finished it. No distortion of lower symmetry was looked for, except any that an order of spins or orbitals brings, so the crystal may be unstable against one.", "The hull is built from a list of measured and predicted phases of these elements, in the same method. Most of those were relaxed by a learned potential and then loosely by DFT, which in a few left the potential's cell as it was.", "The formation energy leaves out zero-point energy, which matters with so much hydrogen, and in our tests those of compounds rich in N–H bonds lay 0.06 to 0.19 eV per atom below their measured enthalpies.", "A label such as H1 counts that element's sites, in the structure's order.", "The formation energy is relative to fcc Ca, N₂ molecules, H₂ molecules and Cl₂ molecules.", "Our list of phases has no other structure of this formula, so none was compared.", "The gap in r²SCAN is typically 20 to 30% too narrow, by our tests."], "structure": {"cell": {"a": 5.451, "b": 7.391, "c": 7.371}, "sites": [["Ca", "2a", 0, 0.2504, 0], ["N", "2b", 0.5, 0.2745, 0.4932], ["H", "2b", 0.5, 0.2578, 0.3549], ["H", "2b", 0.5, 0.4111, 0.5185], ["H", "4c", 0.3444, 0.217, 0.5473], ["Cl", "2a", 0, 0.0764, 0.6729], ["Cl", "2a", 0, 0.4381, 0.3125], ["Cl", "2b", 0.5, 0.258, 0.021]], "relaxed_in": "r²SCAN", "before_relaxation": {"source": "a calculated one from the Alexandria database", "space_group": "Pmc2_1", "cell": {"a": 5.495, "b": 7.527, "c": 7.365}, "sites": [["Ca", "2a", 0, 0.2475, 0], ["N", "2b", 0.5, 0.281, 0.493], ["H", "2b", 0.5, 0.2667, 0.3528], ["H", "2b", 0.5, 0.4159, 0.521], ["H", "4c", 0.3443, 0.2229, 0.5466], ["Cl", "2a", 0, 0.081, 0.6654], ["Cl", "2a", 0, 0.4474, 0.3066], ["Cl", "2b", 0.5, 0.2604, 0.0306]]}}, "values": {"formation_energy_eV_per_atom": -1.364, "energy_above_hull_meV_per_atom": 0, "cohesive_energy_eV_per_atom": 3.6, "band_gap_eV": 5.7, "gap_is_direct": true, "least_direct_gap_eV": 5.7, "density_g_per_cm3": 1.84, "volume_Å3_per_atom": 16.5, "magnetic_order": "none", "dimensions_of_bonding": 3, "is_polar": true, "nearest_neighbours_Å": {"N–H": 1.03, "H–Cl": 2.34, "Ca–Cl": 2.69}, "neighbours": {"Ca": "6 Cl (2 at 2.69 and 4 at 2.73 Å) [CaCl₆ octahedron, angles 87 to 93°]", "N": "4 H at 1.03 Å", "H1, H2 and H3": "1 N at 1.03 Å, facing 1 Cl at 2.34 to 2.46 Å (N–H···Cl 170 to 178°)", "Cl1 and Cl3": "2 H at 2.34 to 2.46 Å (bonded to other atoms) and 2 Ca at 2.73 Å (Ca–Cl–Ca 146 to 173°)", "Cl2": "2 Ca at 2.69 Å (152° apart)"}, "lowest_mixture_of_other_formulas": [{"formula": "NH4Cl", "space_group": "P-43m", "share_of_atoms": 0.667, "formation_energy_eV_per_atom": -0.664, "structure_is_from": "the Materials Project"}, {"formula": "CaCl2", "space_group": "Pbcn", "share_of_atoms": 0.333, "formation_energy_eV_per_atom": -2.74, "structure_is_from": "the Materials Project"}], "energy_above_that_mixture_meV_per_atom": -8}, "notes_on_the_results": {"notes": ["Through its 6 Cl, Ca shares corners with 6 Ca (Ca–Cl–Ca 146 to 173°). That count leaves out N.", "The relaxed crystal is itself among the listed phases, one from Alexandria.", "No moments survive from a start with parallel spins.", "The band gap is direct, at Γ."]}, "run_times": {"relaxation_and_ground_state": ["The learned potential PET-MAD, first guess at the structure, which DFT may not use (18 atoms): 29 s on 4 vCPUs (Intel Xeon).", "r²SCAN single point (18 atoms, 45 k-points, spin-polarised): 15 s on 4 vCPUs (Intel Xeon 6975P-C).", "r²SCAN relaxation, 2 runs (18 atoms): 30 s (128 k-points, 2 steps) and 39 s (45 k-points, 6 steps) on 4 vCPUs (Intel Xeon).", "r²SCAN single point with band energies, 2 runs (18 atoms, 45 k-points): 10 s (bands at 4 k-points) and 36 s (bands at 55 k-points) on 4 vCPUs (Intel Xeon).", "Together these used 11 vCPU-minutes."]}}